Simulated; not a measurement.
{"what": "The least recoil energy that knocks Ti off a surface, as in sputtering and in the ion step of plasma atomic layer etching", "surface": "bare TiN(111), ending in Ti", "kick": "It's given to the Ti atom, along the outward normal.", "series": "Other records change the material, its ending, the modifier, its coverage, the kicked atoms or the angle.", "method": "Born–Oppenheimer molecular dynamics in plane-wave PAW DFT, with r²SCAN in VASP, a cutoff of 400 eV and no dipole correction. It has a shifted 2×2 mesh, Gaussian smearing of 0.2 eV, whose free energy it follows, and the PAW files N, O and Ti_pv.", "search": "The kicked atoms are given one common velocity, and the rest start still, at 0 K. Velocity Verlet moves them on VASP's forces, with no thermostat and a time step that keeps each move under about 0.1 Å. As bonds stretch, the electrons are solved again from spin-polarised starts, and a lower state is taken. A trial near the threshold then goes back to about where that state became the lower. The energy that it still gains is added to the outward motion of the kicked atoms and their ligands. A trial ends once the leading atom has turned back, or has come clear, with whatever it carries, by 2.5 Å more than the covalent radii's sum and at least 4 Å, or by 0.8 Å less once it's over the whole slab and pulled by under 0.2 eV/Å. One that does neither in 1.6 ps or 700 steps, or that nears the slab's next image, counts as not leaving. One that is clear counts as leaving if it has energy to spare. That is its kinetic energy along the normal, less the binding that remains and the numerical drift of the total energy, of which a hot molecule, or one with atoms that weren't kicked, is charged only its rise's share. The binding comes from the slab and the fragment calculated apart, each neutral and as it stands. Kicks are tried until one that takes it off and one that doesn't lie within 6%. That assumes that a stronger kick never does less, which can fail where the atom runs into others or can take them with it. Where that seemed likely, a weaker kick was tried too.", "limits": "This is one site and one direction, and counts only the first flight. What leaves is taken to be neutral, and the electrons stay in their lowest state that was found. Their total spin is free to change, which a real flight may be too quick for, and would then cost more. There are no vibrations, which would spread the threshold, and no spin–orbit coupling, which would lower it for a heavy open-shell atom. It isn't the ion energy at which sputtering begins, since an ion passes on only part of its energy, and that has to be turned outwards.", "check_against_measurements": "Three thresholds in r²SCAN were checked against electron-beam damage. A threshold's largest part is the energy to free an atom, which was checked by 24 elements' cohesive energies, without zero-point or spin–orbit terms. In r²SCAN those are a mean of 0.36 eV (6%) off, and the differences between elements 0.51 eV (25%), of which 94% have the right sign. The three thresholds meet the marks that were set beforehand, and those differences miss theirs, of 20%. Neither check has a surface of this sort, so it's unchecked.", "slab": "Ti₄₈N₃₆O₁₂, over 93 Å². The slab was cut from the bulk crystal, with 7 atomic layers, of which 4 are Ti. The lowest 3 are held at the bulk's places. A held layer of O covers its back. This slab's lowest state is magnetic in r²SCAN+rVV10, and more weakly so in RPBE, which wasn't checked against a measurement. Its lattice is r²SCAN+rVV10's, from our DFT code. Its free atoms were relaxed in r²SCAN in VASP, to a largest force of 0.01 eV/Å.", "threshold_in_r²SCAN": {"eV": 7.01, "between_eV": [6.957, 7.34], "found": "where the spare energy vanishes, by interpolation", "the_Ti_leaves_just_above_it_as": "Ti", "ratio_to_the_frozen_removal_energy": 1.04}, "doubts": ["Some of these results are doubtful; see the notes after them."], "the_kicked_atoms": {"about": "In r²SCAN, before the kick. Bonds are judged by distance, up to 1.25 times the covalent radii's sum, but none is counted between a compound's cations, and only one for an H on a non-metal. Bader's charges scatter by about 0.1 e between like atoms.", "kicked_mass_Da": 47.9, "depth_of_the_Ti_under_the_highest_atom_Å": 0.0, "bonds_to_the_rest_Å": {"Ti–N": [2.06, 2.07, 2.07]}, "Bader_charges_e": {"the_kicked_Ti": 1.0, "mean_of_the_atoms_that_hold_it": {"N": -1.87}}, "the_slab's_moment_μB": 9.55}, "frozen_removal_energy": {"about": "The energy to take the kicked atoms far away with every atom frozen, theirs and the slab's, as single points on the r²SCAN structure. The slab and the free atoms are each neutral, and each the lowest that a few starting spins led to. The other methods start from r²SCAN's electronic states, and only rVV10 has long-range dispersion. Nothing relaxes, so it's more than a desorption energy.", "eV": {"r²SCAN": 6.76, "r²SCAN+rVV10": 7.07, "PBEsol": 8.07, "RPBE": 6.44}, "the_methods": "agree that it costs energy", "spread_eV": 1.63, "spread_%_of_r²SCAN's": 24.1, "moments_in_r²SCAN_μB": {"free Ti": 4, "the slab that is left": 8.73}, "note": "That is r²SCAN's lowest state of the free atom, but the real one's has 2 unpaired electrons, by ASE's table. The slab that is left has 5.4 μB in PBEsol and 6.6 μB in RPBE."}, "trials_in_r²SCAN": [{"kick_eV": 6.957, "outcome": "Ti comes clear, but would fall back", "after_fs": 172, "steps_calculated": 83, "highest_rise_Å": 4.79, "kinetic_energy_along_the_normal_eV": 0.46, "binding_that_remains_eV": 0.56, "spare_eV": -0.05, "gained_by_changes_of_spin_state_eV": 0.01, "drift_of_the_total_energy_%_of_the_kick": -0.6}, {"kick_eV": 7.34, "outcome": "Ti leaves", "after_fs": 152, "steps_calculated": 76, "highest_rise_Å": 4.81, "kinetic_energy_along_the_normal_eV": 0.84, "binding_that_remains_eV": 0.57, "spare_eV": 0.31, "drift_of_the_total_energy_%_of_the_kick": -0.6}, {"kick_eV": 9.763, "outcome": "Ti leaves", "after_fs": 108, "steps_calculated": 55, "highest_rise_Å": 4.92, "kinetic_energy_along_the_normal_eV": 3.11, "binding_that_remains_eV": 0.45, "spare_eV": 2.77, "drift_of_the_total_energy_%_of_the_kick": -1.1}], "the_slowest_flight_that_left": {"about": "In r²SCAN, after the kick of 7.34 eV. The rise, the kinetic energy and the pull are along the normal, for the centre of mass of the kicked atoms with any ligands that hung on them, less any that have broken away. Their moment is that within the PAW spheres, which hold only part of it.", "columns": ["fs", "rise_Å", "kinetic_energy_eV", "the_cell's_potential_energy_eV", "pull_back_eV_per_Å", "moment_μB"], "rows": [[9.78, 0.52, 6.29, 1.03, 3.33, 1.04], [21.21, 1.05, 4.73, 2.52, 1.93, 1.74], [34.05, 1.59, 4.03, 3.23, 0.9, 1.82], [45.49, 2.03, 3.53, 3.51, 1.25, 1.94], [60.27, 2.57, 2.97, 4.12, 1.48, 2.13], [73.88, 3.01, 2.3, 4.79, 1.37, 2.25], [93.53, 3.56, 1.61, 5.45, 1.12, 2.35], [113.18, 4.02, 1.2, 5.83, 0.73, 2.39], [138.44, 4.54, 0.92, 6.14, 0.45, 2.41]], "hardest_pull_eV_per_Å": 3.54, "at_a_rise_of_Å": 0.7, "as_Ti_comes_clear": {"angle_from_the_normal_deg": 0, "kinetic_energy_of_its_sideways_motion_eV": 0.0, "kinetic_energy_of_the_slab_eV": 0.42, "largest_move_of_an_atom_of_the_slab_Å": 0.09}}, "least_energy_of_a_particle_that_could_give_the_kick": {"about": "By the kinematics of one elastic head-on collision, from the r²SCAN threshold. They hold only for one direct hit from behind the atom, as by an electron that has crossed a thin foil, and aren't thresholds for a plasma's ions.", "an_ion_eV": {"He": 24.6, "Ne": 8.41, "Ar": 7.07, "Kr": 7.58, "Xe": 8.96}, "an_electron_keV": 135.0}, "tests_of_the_method": {"The frozen removal energy in r²SCAN on a shifted 3×3 mesh": {"eV": 6.79, "difference_eV": 0.03, "difference_%": 0.5}}, "structure": {"about": "In Å, with atoms counted from 0.", "cell": [[10.347, 0.0, 0.0], [-5.174, 8.961, 0.0], [0.0, 0.0, 22.2]], "symbols": ["Ti", "Ti", "Ti", "Ti", "Ti", "Ti", "Ti", "Ti", "Ti", "Ti", "Ti", "Ti", "N", "N", "N", "N", "N", "N", "N", "N", "N", "N", "N", "N", "Ti", "Ti", "Ti", "Ti", "Ti", "Ti", "Ti", "Ti", "Ti", "Ti", "Ti", "Ti", "N", "N", "N", "N", "N", "N", "N", "N", "N", "N", "N", "N", "Ti", "Ti", "Ti", "Ti", "Ti", "Ti", "Ti", "Ti", "Ti", "Ti", "Ti", "Ti", "N", "N", "N", "N", "N", "N", "N", "N", "N", "N", "N", "N", "Ti", "Ti", "Ti", "Ti", "Ti", "Ti", "Ti", "Ti", "Ti", "Ti", "Ti", "Ti", "O", "O", "O", "O", "O", "O", "O", "O", "O", "O", "O", "O"], "positions": [[-1.725, 2.987, 2.95], [-1.725, 5.974, 2.95], [-4.312, 7.468, 2.95], [0.862, 1.494, 2.95], [0.862, 4.481, 2.95], [3.449, 0.0, 2.95], [3.449, 2.987, 2.95], [3.449, 5.974, 2.95], [0.862, 7.468, 2.95], [6.036, 1.494, 2.95], [6.036, 4.481, 2.95], [8.623, 0.0, 2.95], [0.0, 2.987, 4.17], [0.0, 5.974, 4.17], [-2.587, 7.468, 4.17], [2.587, 1.494, 4.17], [2.587, 4.481, 4.17], [5.174, 0.0, 4.17], [5.174, 2.987, 4.17], [5.174, 5.974, 4.17], [2.587, 7.468, 4.17], [7.761, 1.494, 4.17], [-2.587, 4.481, 4.17], [0.0, 0.0, 4.17], [-0.862, 1.494, 5.389], [-0.862, 4.481, 5.389], [-3.449, 5.974, 5.389], [1.725, 0.0, 5.389], [1.725, 2.987, 5.389], [-0.862, 7.468, 5.389], [4.312, 1.494, 5.389], [4.312, 4.481, 5.389], [1.725, 5.974, 5.389], [6.898, 0.0, 5.389], [6.898, 2.987, 5.389], [4.312, 7.468, 5.389], [0.863, 1.494, 6.641], [0.863, 4.481, 6.641], [-1.724, 5.975, 6.641], [3.45, 0.001, 6.641], [3.45, 2.988, 6.641], [0.863, 7.469, 6.641], [6.037, 1.494, 6.641], [6.037, 4.482, 6.641], [3.45, 5.975, 6.641], [8.623, 0.001, 6.641], [-1.724, 2.988, 6.641], [-4.311, 7.468, 6.641], [5.172, 8.958, 7.885], [-0.002, 2.984, 7.885], [7.759, 4.477, 7.885], [-2.589, 7.464, 7.885], [2.585, 1.49, 7.885], [-0.002, 5.971, 7.885], [-0.002, 8.958, 7.885], [5.172, 2.984, 7.885], [2.585, 4.477, 7.885], [2.585, 7.464, 7.885], [7.758, 1.49, 7.885], [5.172, 5.971, 7.885], [1.725, 0.002, 9.11], [1.726, 2.988, 9.11], [-0.861, 4.482, 9.109], [-0.861, 7.469, 9.109], [4.312, 1.495, 9.109], [1.726, 5.975, 9.11], [6.899, 0.002, 9.11], [6.899, 2.989, 9.11], [4.312, 4.482, 9.11], [4.313, 7.469, 9.109], [-0.861, 1.495, 9.109], [-3.448, 5.976, 9.11], [-4.307, 7.476, 10.249], [0.866, 1.501, 10.249], [-1.719, 2.995, 10.249], [-1.72, 5.982, 10.249], [3.454, 0.007, 10.249], [0.867, 4.488, 10.249], [0.867, 7.476, 10.249], [6.04, 1.502, 10.249], [3.455, 2.995, 10.249], [3.454, 5.982, 10.249], [8.628, 0.008, 10.249], [6.04, 4.488, 10.249], [6.898, 2.987, 2.0], [6.898, 0.0, 2.0], [4.312, 7.468, 2.0], [4.312, 4.481, 2.0], [4.312, 1.494, 2.0], [1.725, 5.974, 2.0], [1.725, 2.987, 2.0], [1.725, 0.0, 2.0], [-0.862, 7.468, 2.0], [-0.862, 4.481, 2.0], [-0.862, 1.494, 2.0], [-3.449, 5.974, 2.0]], "held_atoms": [0, 1, 2, 3, 4, 5, 6, 7, 8, 9, 10, 11, 12, 13, 14, 15, 16, 17, 18, 19, 20, 21, 22, 23, 24, 25, 26, 27, 28, 29, 30, 31, 32, 33, 34, 35, 84, 85, 86, 87, 88, 89, 90, 91, 92, 93, 94, 95], "kicked_atoms": [72], "direction_of_the_kick": [0, 0, 1], "moves_of_over_0.2_Å_by_the_end_of_the_trial_at_7.34_eV": {"Ti 72": [-0.01, -0.01, 4.81]}}, "notes_on_the_results": {"doubts": ["r²SCAN gives this metal's slab magnetic moments, which the real one probably lacks."]}, "run_times": ["r²SCAN relaxation in VASP (96 atoms): 2,813 s on 32 vCPUs (Intel Xeon).", "single point in VASP (r²SCAN), 7 runs (95 to 96 atoms): 866 to 9,961 s each on 32 vCPUs (AMD EPYC, Intel Xeon).", "single points of a free atom or molecule in VASP, in several spin states (r²SCAN) (1 atoms): 1,972 s on 16 vCPUs (AMD EPYC).", "a leg of a r²SCAN trajectory in VASP, 15 runs (96 atoms): 4,649 to 16,729 s each on 32 vCPUs (AMD EPYC, Intel Xeon).", "single points in VASP (r²SCAN, r²SCAN+rVV10, PBEsol, RPBE), 2 runs (95 to 96 atoms): 2,464 to 6,402 s each on 32 vCPUs (AMD EPYC).", "single points of a free atom or molecule in VASP, in several spin states (r²SCAN, r²SCAN+rVV10, PBEsol, RPBE) (1 atoms): 1,097 s on 16 vCPUs (AMD EPYC).", "r²SCAN single point in VASP, with Bader's charges by critic2 (96 atoms): 1,610 s on 32 vCPUs (AMD EPYC)."]}